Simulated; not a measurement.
{"film": "Rh", "face": "Rh(111)", "precursor": "[RhCl(CO)2]2", "co_reactants": ["N2O"], "about": "A calculated cycle of thermal atomic layer deposition (ALD), in growth on one face of the film itself, so it says nothing of nucleation on another material. Its values are calculated, and use a measurement only where they say so. The precursor and the process may never have been tried, and volatility wasn't calculated. * marks an adsorbed species, (g) a gas and (s) a solid. Formulas show which atoms are joined, and no multiple bonds.", "caveat": "In rev-vdW-DF2's tests of this slab with Cl, CO and an adatom, a finer k-mesh than the energies' moved an energy of adsorption by up to 0.01 eV (0.6%), a wider cell (where the site was the same) by 0.04 eV (2.1%), and more held layers by 0.06 eV (3.0%), where the percentages are of those energies' mean size. The clean slab has no moment in rev-vdW-DF2, but r²SCAN+rVV10 has a magnetic state that is 3 meV an atom lower, which isn't used.", "series": ["Thermal ALD on Rh(111) with N2O, in which the metal's precursor changes", "Thermal ALD on Rh(111) from [RhCl(CO)2]2, in which the co-reactant changes", "Thermal ALD from [RhCl(CO)2]2 and N2O, in which the film or its face changes"], "conditions": "[RhCl(CO)2]2 at 10 Pa for 2 s, then N2O at 100 Pa for 10 s, each followed by 5 s in vacuum. Single RhCl(CO)2 units are in equilibrium with larger molecules, which are taken to land as such units with no barrier.", "method": {"slab": "The slab was cut from the crystal at rev-vdW-DF2's lattice (a = 3.811 Å), and is 6.6 Å thick, with its lowest 50% of atoms held.", "dft": "Plane-wave PAW DFT in our DFT code. Each adsorbed fragment and each step was calculated alone on a slab about 11 to 14 Å wide. Learned potentials proposed poses and paths, and rev-vdW-DF2 gave the structures and the adsorbates' harmonic vibrations. r²SCAN+rVV10, optB88-vdW and RPBE are single points on those. optB88-vdW is close kin to rev-vdW-DF2, so their agreement shows little. RPBE has no dispersion, and can leave a molecule unbound on those structures, which acts as a false barrier to its landing, so its kinetics means little for bulky precursors.", "network": "The steps were listed by rule: the loss of each ligand, the scissions of small fragments, chosen transfers of H and of ligands, and the ways to volatile products. A step outside that list may be faster. A metal complex or silane that any of our cycles doses is taken only in the pose in which it lands, even where a step makes it on the face. Some have a form that is lower by 0.2 to about 2 eV, so such a step can be far too slow. No step here joins C* to C2*, which can matter. ", "rates": "Harmonic transition-state theory, on the adsorbates' own modes less a saddle's lowest, with those under 50 cm⁻¹ raised to that, and ideal gases with their full entropy. There's no tunnelling, and equivalent paths count once. Diffusion and a molecule's landing in its adsorbed state are assumed to have no barrier. An atom joins or leaves a solid, with no barrier, as a bare adatom. On a flat face a lone one usually lies well above the solid, so the last ligand may leave more easily at a real step or island. A metal atom can also do so with one of the face's O, as at a kink, and in a further run with one halogen. Either can give etching, which may or may not be real. Where DFT's layers of a compound film's own elements, or of Al or Zn, gather into islands, atoms also pass straight between those and the solids, which can speed etching as well as growth, though a step's values are a lone adatom's. Other atoms first have to leave theirs.", "simulation": "Our own mean-field rate equations, with 15 sites a nm² and nothing fitted to measurements, ran from the clean face for up to 100 cycles. Residues can go on building up for thousands, so even a growth that isn't marked as still changing may later fall, or stop. By-products never return, one with a metal, Si or B but no C or H leaves no faster than its vapour pressure in that functional allows (where it isn't also a reactant, and the calculated solids and 100 Pa of O2 can make it up; RPBE's is often many powers of ten above the others', and can give false etching), and the face keeps its structure. In a cycle, residues stay on top and block the face, and a solid that their chemical potentials favour is only noted. The precursor was also run by itself, on the steps that all its cycles on this face share, and once more with its metal's carbides, nitrides, oxides and phosphides free to grow and one atomic layer of the film within reach. Any carbon of its own can also become graphite, with no barrier, in a third such run, and in no other. In those three its own O, and its N except on a nitride, are crowded as its other fragments are. No other solid has a surface of its own, so the model can miss the growth of an oxide that ends a real window. The cycles ended sooner only where they repeated exactly, or were very slow to integrate. Any others are marked as still changing if their deposit varied by over 5% plus 0.005 atoms a nm² in the last 30, unless they swing. A swing's mean can depend on the time steps. Bare foreign adatoms that are under 1e-20 a site name no solid, unless the face also holds islands of them, or bare carbon chains. A gas whose solids weren't calculated is assumed to have another halide's vapour pressure: RhCl3 takes RhI3's. In rev-vdW-DF2 at 300 °C, 37 pairs of one metal's like chlorides, bromides and iodides, of which at least one was under 100 Pa, differed by a mean 0.8 powers of ten (6% of the free energy of vaporisation), and Mo's and Rh's fluorides by up to 4.", "crowding": "A fragment's binding weakens as in DFT's layers of it, or of one with the same two or more atoms other than H, and steeply beyond the densest, which a small cell can make too sharp for a large ligand. Any other, and NH3, is raised by the layer's spreading pressure times its van der Waals footprint, and if it's volatile by at most its binding. Any attraction in DFT's layers is left out, unless single atoms gather into islands. A gas with a calculated vapour pressure counts as volatile above 1e-4 Pa, a sharp switch that can itself start or stop the growth. Only this cycle's own layers lend their curves, so another cycle on this face may crowd the same fragment differently. A molecule that may lie on top of the layer takes almost no room, so one that evaporates slowly can pile up past a layer. A metal complex's saddle is raised as its reactants are, and any other by the mean of its two sides. There are no hydrogen bonds between unlike species, so NH3 and H2O are hindered too much. In 5678 of our rev-vdW-DF2 calculations of a fragment or a saddle in a layer of another, made after this rule was chosen, the mean rise was 0.52 eV, and 0.80 eV by this rule, whose mean error was 0.50 eV (77% of the rises' mean size). 40% of those layers were of O, CO, Cl or F, and 75% on pure metals. A full layer can jam, since a step's products need their whole size in it, which can give a false lack of growth. Growth can be very sensitive to those sizes: making one residue 7% smaller cut one cycle's a hundredfold, and giving fragments that differ only in H their own sizes, in place of one, moved some onsets by over 200 K, in several functionals alike. The model also assumes that H crowds only H, that bare metal atoms crowd only each other, that a co-reactant's own O, N, halogen, Si, B, Al or Zn species crowd only each other (but for O beside a halide or oxide precursor), and that all the rest crowd each other. In DFT's layers those groups do crowd each other. The assumption stands in for a real layer's defects and for reactions on top of it, so the groups' amounts can add up to more than a real face holds. One further run has a single group."}, "checks_against_measurements": ["This model missed our pass mark against published processes (70% of each outcome right, and temperatures within 50 K, better than guessing their median and 75% in order). So did an earlier version, whose cases guided its changes. It ran at its own doses, on flat faces, and is fitted to no case, but wasn't built blind to any. Growth counted, self-limited or not, at any temperature that the paper tried, unless one foreign solid stayed favoured. The figures are rev-vdW-DF2's. Its new cases are too few for a pass. Of 6 processes that grew the metal, it grew it in 3, but all of those are just old cases with one more dose. In 6 that grew an oxide or a nitride, it grew no metal, but nothing else either. For 7 precursors, its temperatures of decomposition were a mean 219 K from the published ones (42% of the absolute temperature; +162 K with its sign), or 120 K (23%; +40 K) if their carbon can become graphite, against 85 K for guessing their median. Many of the published ones are only upper bounds, and one is disputed. On the old cases, which are no test of the changes, it grew the metal in 19 of the 24 that did (RPBE in 4, and rev-vdW-DF2 in 2 if every adsorbate crowds every other), and wrongly in 3 of the 11 that didn't. It was off by 78 K (16%; +58 K) in 18 lowest reported temperatures of growth, against 47 K for guessing, and by 267 K (50%; +255 K) in 8 of decomposition, or 126 K (24%; +37 K) with graphite, against 86 K. Temperatures outside 50 to 650 °C count as those ends, and without graphite 9 of the 15 precursors didn't decompose below 650 °C. Most of the processes that grew the metal burn the ligands of Ru, Rh or Ir, and none confirms the model's growth from a chloride, or of a silicide or an aluminide.", "Against the tabulated enthalpies of 26 whole reactions of 12 precursors (halides, carbonyls and RuO₄), for each molecule of precursor, the mean absolute error was 1.57 eV (47% of the mean size) in rev-vdW-DF2, 1.59 (47%) in r²SCAN+rVV10, 1.94 (57%) in optB88-vdW and 1.76 (52%) in RPBE. Every one was too far uphill in every method, so the methods' spread doesn't show this error. VASP repeated three of them in all but RPBE, and was a further 0.05 to 0.36 eV uphill (2% to 13% of the error). In rev-vdW-DF2, 93 differences between them of over 0.3 eV (5.1 on average) were 15% off, and 95% had the right sign. So rev-vdW-DF2 missed our pass mark (0.5 eV and 15%). For 3 that burn two precursors' ligands, the mean absolute error was 5.53 eV (8.9% of the mean size) in rev-vdW-DF2, 4.46 (7.1%) in r²SCAN+rVV10, 5.67 (9.1%) in optB88-vdW and 4.88 (7.8%) in RPBE. So rev-vdW-DF2 missed our pass mark (the same).", "Against 15 barriers of small molecules on Ru, Rh, Ir and NiAl, derived from measurements (three are those of functionals that match molecular beams, one of them RPBE), the mean absolute error was 0.41 eV (46% of the mean size) in rev-vdW-DF2, 0.50 (55%) in r²SCAN+rVV10, 0.35 (39%) in optB88-vdW and 0.16 (18%) in RPBE. On average rev-vdW-DF2 put the 7 from the gas 0.56 eV (77%) too low, the 5 splittings on the surface 0.29 eV (31%) too low and the 3 recombinations 0.28 eV (22%) too high. In rev-vdW-DF2, 29 differences between them of over 0.2 eV (0.87 on average) were 58% off, and 86% had the right sign. So rev-vdW-DF2 missed our pass mark (0.2 eV and 25%, with differences under 50% off and 85% right in sign). RPBE met it. Trends between faces are barely tested. No measured case had a halogen, a precursor or a large ligand, or was on Mo or a silicide.", "Against 9 binding energies of H, O and small molecules on Ru, Rh and Ir, derived from measurements, the mean absolute error was 0.33 eV (29% of the mean size) in rev-vdW-DF2, 0.49 (43%) in r²SCAN+rVV10, 0.33 (29%) in optB88-vdW and 0.29 (25%) in RPBE. In rev-vdW-DF2, all of them were too strong. RPBE's error is mostly that of NH₃ and two alkanes, which it binds too weakly or not at all. In rev-vdW-DF2, 7 differences between them of over 0.2 eV (0.61 on average) were 25% off, and 100% had the right sign. So rev-vdW-DF2 missed our pass mark (0.2 eV and 25%, with differences under 50% off and 85% right in sign). Trends between faces are barely tested. No measured case had a halogen, a precursor or a large ligand, or was on Mo or a compound."], "this_network": {"fragments": 24, "steps": {"with a saddle": 23, "dropped, since a fragment of theirs falls apart by itself": 1}, "layers": 8}, "how_steps_are_given": "Each functional's list is the reaction energy and the barrier (electronic, in eV), and log10 of the rate constant per second at 200, 300 and 400 °C. All are for the bare face, and count from reactants that lie apart, so crowding changes them. A rate is the constant times each reactant's coverage, and a landing's is for one site at its dose's pressure. The bonds and the prefactor are rev-vdW-DF2's, and the prefactor goes with the electronic barrier at 300 °C. The lists of fastest steps rank only scissions, chosen transfers and desorption, and not additions or most other reverse steps, which may be faster.", "cycle": {"simulation": "rev-vdW-DF2's at 250 °C", "outcome": "unlimited growth", "its last cycle's balance for each Rh atom, to two figures, without traces but with side reactions, which an endless supply of gas can make huge": "0.98 RhCl(CO)2(g) + 0.36 N2O(g) → Rh(s) + 0.36 CO2(g) + 0.5 Cl2(g) + 1.6 CO(g) + 0.36 N2(g)", "doubt": "For its gases to leave at 250 °C, the model's crowding has to weaken their binding: Cl2's by at least 2.6 eV. On a real face they may stay, or react in another way.", "route": "One closed route along that cycle's net flows, for one unit of Rh. Others run beside it, so its net reaction needn't be the balance. On balance this route takes up no N2O.", "net": {"reaction": "RhCl(CO)2(g) → Rh(s) + 1/2 Cl2(g) + 2 CO(g)", "electronic energy, and free energy at 200, 300 and 400 °C with each gas at 1 bar, in eV": {"rev-vdW-DF2": [1.33, 0.39, 0.22, 0.04], "r²SCAN+rVV10": [1.46, 0.52, 0.35, 0.18], "optB88-vdW": [1.31, 0.38, 0.2, 0.03], "RPBE": [1.7, 0.77, 0.59, 0.42]}, "agreement": "The functionals agree on the sign at 300 °C, where they differ by up to 0.39 eV, or 115% of its mean size.", "by_other_methods": {"about": "Enthalpy at 298 K, partly from measurement. The gases and the solid's free atoms are in each method, in Gaussians, with rev-vdW-DF2's vibrations. The atoms condense by their elements' measured enthalpies of sublimation (CRC Handbook, 2000), and a compound forms from its elements in rev-vdW-DF2. It has no spin–orbit coupling, whose lowering of a heavy atom would put deposition further downhill. No rate or simulation uses it. Against the tabulated enthalpies of 12 reductions of gaseous halides and oxides by H₂, the mean absolute error was 0.46 eV (20% of the mean size) in ωB97M-V, 0.55 (23%) in ωB97M(2) and 0.35 (15%) in CCSD(T). So ωB97M-V missed our pass mark (0.5 eV and 15%). On the 26 reactions by which the slabs' methods were checked, the mean absolute error was 0.72 eV (21% of the mean size) in ωB97M-V, 0.85 (25%) in ωB97M(2) and 0.32 (9.4%) in CCSD(T). On the 3 that burn ligands, the mean absolute error was 1.68 eV (2.7% of the mean size) in ωB97M-V, 1.68 (2.7%) in ωB97M(2) and 0.32 (2.1%) in CCSD(T) (on the 1 that gave a value). No scored case had Rh or Ir.", "enthalpy_at_25_°C_eV": {"CCSD(T)": 0.54, "ωB97M-V": 0.2, "ωB97M(2)": 0.73}}}, "doses": [{"dose": "[RhCl(CO)2]2", "sum": "RhCl(CO)2(g) → Rh(s) + 1/2 Cl2(g) + 2 CO(g)", "steps": [{"step": "RhCl(CO)2(g) → RhCl(CO)2*", "rev-vdW-DF2": [-3.58, 0.0, -1.6, 0.5, 2.0], "r²SCAN+rVV10": [-4.14, 0.0, -2.8, -0.5, 1.1], "optB88-vdW": [-3.53, 0.0, -1.8, 0.4, 1.8], "RPBE": [-1.92, 0.0, 1.5, 3.0, 3.6]}, {"step": "RhCl(CO)2* → RhCl(CO)* + CO*", "rev-vdW-DF2": [-0.39, 0.29, 10.1, 10.6, 11.0], "r²SCAN+rVV10": [-0.37, 0.31, 9.8, 10.4, 10.8], "optB88-vdW": [-0.37, 0.27, 10.2, 10.7, 11.1], "RPBE": [-0.46, 0.26, 10.4, 10.9, 11.2], "bonds_at_the_saddle": "Rh–C 2.51 Å", "log10_prefactor": 13.1}, {"step": "RhCl(CO)* → RhCl* + CO*", "rev-vdW-DF2": [0.47, 0.49, 7.5, 8.4, 9.0], "r²SCAN+rVV10": [0.51, 0.51, 7.3, 8.2, 8.9], "optB88-vdW": [0.5, 0.53, 7.1, 8.1, 8.7], "RPBE": [0.54, 0.63, 6.1, 7.2, 8.0], "bonds_at_the_saddle": "Rh–O 2.75 Å", "log10_prefactor": 12.7}, {"step": "RhCl* → Rh* + Cl*", "rev-vdW-DF2": [-0.02, 0.23, 10.1, 10.5, 10.8], "r²SCAN+rVV10": [-0.03, 0.24, 10.0, 10.4, 10.8], "optB88-vdW": [0.03, 0.26, 9.7, 10.2, 10.6], "RPBE": [0.07, 0.32, 9.2, 9.7, 10.2], "bonds_at_the_saddle": "Rh–Cl 2.86 Å", "log10_prefactor": 12.5}, {"step": "CO* → CO(g)", "times": "2", "rev-vdW-DF2": [2.1, 2.1, -5.7, -1.9, 0.7], "r²SCAN+rVV10": [2.3, 2.3, -7.8, -3.7, -0.8], "optB88-vdW": [2.0, 2.0, -4.6, -1.0, 1.5], "RPBE": [1.58, 1.58, -0.2, 2.7, 4.6], "log10_prefactor": 16.6}, {"step": "2 Cl* → Cl2(g)", "times": "1/2", "note": "No minimum was found for Cl2*, whose pieces stand for it.", "rev-vdW-DF2": [4.38, 4.38, -30.0, -22.0, -16.4], "r²SCAN+rVV10": [5.01, 5.01, -36.7, -27.6, -21.2], "optB88-vdW": [4.31, 4.31, -29.2, -21.4, -15.9], "RPBE": [3.31, 3.31, -18.7, -12.7, -8.5], "log10_prefactor": 16.4}, {"step": "Rh* → Rh(s)", "reaction_energy_eV": {"rev-vdW-DF2": -1.55, "r²SCAN+rVV10": -1.62, "optB88-vdW": -1.47, "RPBE": -1.36}}]}]}, "competing_reactions": {"fastest_steps_of_each_reactant_and_ligand": {"RhCl(CO)2*": [{"step": "RhCl(CO)2* → RhCl(CO)* + CO*", "values": "as above"}, {"step": "RhCl(CO)2* → Rh(CO)2* + Cl*", "rev-vdW-DF2": [-0.25, 0.23, 10.1, 10.5, 10.8], "r²SCAN+rVV10": [-0.31, 0.25, 9.9, 10.3, 10.7], "optB88-vdW": [-0.15, 0.24, 10.1, 10.5, 10.8], "RPBE": [-0.09, 0.19, 10.5, 10.9, 11.1], "bonds_at_the_saddle": "Rh–Cl 3.29 Å", "log10_prefactor": 12.6}, {"step": "RhCl(CO)2* + O* → RhCl(CO)* + CO2*", "note": "Its top is the highest of several saddles.", "rev-vdW-DF2": [0.55, -4.0, -0.9, 1.3], "r²SCAN+rVV10": [0.75, 1.86, -6.2, -2.7, -0.3], "optB88-vdW": [0.48, 1.6, -3.4, -0.4, 1.7], "RPBE": [-0.08, 1.54, -2.8, 0.1, 2.1], "bonds_at_the_saddle": "Rh–C 2.06 Å, C–O 1.73 Å", "log10_prefactor": 13.6}, {"step": "RhCl(CO)2* → RhCl(CO)2(g)", "rev-vdW-DF2": [3.58, 3.58, -19.3, -12.8, -8.3], "r²SCAN+rVV10": [4.14, 4.14, -25.3, -17.7, -12.5], "optB88-vdW": [3.53, 3.53, -18.9, -12.4, -8.0], "RPBE": [1.92, 1.92, -1.7, 1.7, 4.1], "log10_prefactor": 18.6}], "N2O*": [{"step": "N2O* → N2* + O*", "rev-vdW-DF2": [-2.52, 0.21, 11.7, 12.1, 12.3], "r²SCAN+rVV10": [-2.7, 0.24, 11.3, 11.8, 12.1], "optB88-vdW": [-2.65, 0.1, 12.8, 13.0, 13.1], "RPBE": [-2.58, 0.17, 12.1, 12.4, 12.6], "bonds_at_the_saddle": "N–O 1.54 Å", "log10_prefactor": 13.9}, {"step": "N2O* → N2O(g)", "rev-vdW-DF2": [0.6, 0.6, 10.1, 11.2, 11.9], "r²SCAN+rVV10": [0.79, 0.79, 8.1, 9.5, 10.5], "optB88-vdW": [0.57, 0.57, 10.4, 11.4, 12.1], "RPBE": [-0.22, 0.0, 13.0, 13.1, 13.1], "log10_prefactor": 16.5}, {"step": "N2O* → NO* + N*", "rev-vdW-DF2": [-1.91, 0.2, 10.8, 11.1, 11.3], "r²SCAN+rVV10": [-2.05, 0.16, 11.2, 11.4, 11.6], "optB88-vdW": [-1.86, 0.19, 10.8, 11.1, 11.3], "RPBE": [-1.74, 0.37, 8.9, 9.6, 10.0], "bonds_at_the_saddle": "N–N 1.62 Å", "log10_prefactor": 12.8}], "CO*": [{"step": "CO* → CO(g)", "values": "as above"}, {"step": "CO* → C* + O*", "rev-vdW-DF2": [0.96, 2.8, -16.9, -11.8, -8.2], "r²SCAN+rVV10": [0.79, 2.83, -17.2, -12.1, -8.4], "optB88-vdW": [1.0, 2.84, -17.4, -12.2, -8.5], "RPBE": [1.24, 3.04, -19.5, -13.9, -10.0], "bonds_at_the_saddle": "C–O 1.86 Å", "log10_prefactor": 12.8}]}, "the_precursor_alone": {"about": "One dose and purge of the precursor on the clean face at 400 °C, in rev-vdW-DF2's simulation.", "gases_given_off_less_taken_up_per_nm2": {"CO(g)": 460, "RhCl(CO)2(g)": -220, "Cl2(g)": 110, "[RhCl(CO)2]2(g)": -4.0, "Cl(g)": 0.0063}, "left_on_each_nm2": {"Cl*": 7.1}, "doubt": "For its gases to leave at 400 °C, the model's crowding has to weaken their binding: Cl2's by at least 2.1 eV. On a real face they may stay, or react in another way.", "one_of_its_routes": "RhCl(CO)2(g) → Rh(s) + 1/2 Cl2(g) + 2 CO(g)", "steps": [{"step": "RhCl(CO)2(g) → RhCl(CO)2*", "values": "as above"}, {"step": "RhCl(CO)2* → RhCl(CO)* + CO*", "values": "as above"}, {"step": "RhCl(CO)* → RhCl* + CO*", "values": "as above"}, {"step": "RhCl* → Rh* + Cl*", "values": "as above"}, {"step": "CO* → CO(g)", "times": "2", "values": "as above"}, {"step": "2 Cl* → Cl2(g)", "times": "1/2", "values": "as above"}, {"step": "Rh* → Rh(s)", "values": "as above"}]}, "by_thermodynamics": {"about": "Each reactant's most favourable overall reaction by itself or with the film, whatever its rate, among the calculated solids and this network's gases, by rev-vdW-DF2's free energy at 300 °C.", "[RhCl(CO)2]2": {"reaction": "[RhCl(CO)2]2(g) → 2 Rh(s) + 2 C(s) + 2 CO2(g) + Cl2(g)", "electronic energy, and free energy at 200, 300 and 400 °C with each gas at 1 bar, in eV": {"rev-vdW-DF2": [-0.03, -0.9, -1.07, -1.24], "r²SCAN+rVV10": [0.23, -0.64, -0.81, -0.98], "optB88-vdW": [0.19, -0.68, -0.85, -1.02], "RPBE": [0.94, 0.07, -0.1, -0.27]}, "agreement": "The functionals agree on the sign at 300 °C, where they differ by up to 0.97 eV, or 137% of its mean size."}, "N2O": {"reaction": "1/2 Rh(s) + N2O(g) → 1/2 RhO2(s) + N2(g)", "electronic energy, and free energy at 200, 300 and 400 °C with each gas at 1 bar, in eV": {"rev-vdW-DF2": [-1.69, -1.63, -1.61, -1.59], "r²SCAN+rVV10": [-1.93, -1.86, -1.84, -1.83], "optB88-vdW": [-1.89, -1.82, -1.8, -1.79], "RPBE": [-1.31, -1.25, -1.23, -1.21]}, "agreement": "The functionals agree on the sign at 300 °C, where they differ by up to 0.61 eV, or 38% of its mean size."}}, "decomposition_in_the_gas": {"method": "Single points in Gaussian bases in our DFT code, on PBE0-D3(BJ) structures, for the single steps that a search with the learned potential OrbMol-v2 found likeliest. Saddles have transition-state theory's rates, and bonds that break without one a ceiling, from rejoining at every collision. The rates are for 10 Pa of the vapour in 100 Pa of N2, and are forward ones alone, so less is lost where the products rejoin. Surfaces, chains and routes of several steps aren't counted, and can be far faster. Against 5 measured rates of silanes' and aluminium alkyls' eliminations at high pressure, the rates were off by a mean factor of 18.1 in ωB97M-V, 19.8 in PBE0-D3(BJ) and 86.0 in r²SCAN-D4. As free-energy barriers, in ωB97M-V, 8 differences between them of over 0.2 eV (0.68 on average) were 29% off, and 100% had the right sign. So ωB97M-V missed our pass mark (tenfold, with differences under 50% off and 85% right in sign). No transition metal's rate was checked, nor the slowing at low pressure. These rates aren't in the simulation.", "[RhCl(CO)2]2": {"fastest_at_400_°C": "Rh2Cl2(CO)4 → Rh2Cl2(CO)3 + CO", "log10 of a ceiling on the calculated channels' forward rate per second at 200, 300 and 400 °C": {"ωB97M-V": [-3.2, 0.6, 3.3], "PBE0-D3(BJ)": [-6.4, -2.0, 1.1], "r²SCAN-D4": [-8.6, -3.8, -0.5], "ωB97M(2)": [-6.1, -1.8, 1.2]}, "notes_on_the_results": {"doubts": ["The splitting of Rh2Cl2(CO)4 isn't counted as decomposition. In ωB97M-V, under 0.1% of the formula units in 10 Pa are single RhCl(CO)2 at 100 °C, and 0.156% at 400 °C. The total lacks their reactions with each other, and the oligomers' own channels, but for a neutral ligand's loss."]}}, "N2O": {"fastest_at_400_°C": "N2O → N2 + O", "doubts": ["Some of these results are doubtful; see the notes after them."], "log10 of a ceiling on the calculated channels' forward rate per second at 200, 300 and 400 °C": {"ωB97M-V": [-8.2, -5.2, -3.2], "PBE0-D3(BJ)": [-12.3, -8.5, -5.9], "r²SCAN-D4": [-14.2, -10.2, -7.3], "ωB97M(2)": [-8.5, -5.5, -3.4], "CCSD(T)": [-7.4, -4.6, -2.6]}, "notes_on_the_results": {"doubts": ["The fastest channel, N2O → N2 + O, needs a change of spin, so its real rate may be lower by many powers of ten."]}}}}, "simulated_growth": {"about": "Simulated every 25 °C. Growth is the metal's atoms a nm² in the last cycle, and counts from 0.15. It's unlimited, as in chemical vapour deposition, if it's over 30 or if a dose of the precursor by itself still deposits over a quarter as much after 200 to 1,900 s of it, on the shared steps, which lack any traps or routes that this cycle's add. That deposit may then still be changing, by tenfold or more. What one reactant deposits otherwise is named at about that share, and etching is a net loss of the metal. Such rates assume an endless supply of gas. Self-limited growth needn't be saturated, since the cycle may clear the residues that stop a reactant by itself. A window is where growth is self-limited, the metal's share of the deposit is within 9 at.% of the film's, the precursor doesn't go on depositing with its residues, and no foreign solid is named. One is named only if it's favoured at the end of every dose (in unlimited growth, of the precursor's), among the elements and the incomplete set of compounds, nearly all binary, that were calculated. The face also has to hold over one atom a nm² of each of its foreign elements, even if only in whole ligands, so a solid may be favoured within a window too. Of several, the one that gains most for each of its atoms is named, though another may be more stable. All four functionals put every checked deposition from a halide, a carbonyl or RuO4 too far uphill, by about half of its enthalpy's mean size, so a lack of growth, or etching, may be false even where they agree.", "doubt": "The precursor's carbon has no sink in the model's main runs, so any that stays shuts the face, and limits the growth by assumption. A lack of deposition by the precursor alone, or a window's upper end, is therefore no sign that it's stable. In the other limit, if its carbon can also become graphite with no barrier, which may be too easy, the precursor alone first goes on depositing at 250 °C in rev-vdW-DF2. Only bare C atoms and chains become graphite, so any other fragments can jam the face, and delay that by over 100 K. RhCl3 (which is assumed to be as volatile as RhI3) leaves as fast as its vapour pressure in the model allows at 475 to 650 °C in rev-vdW-DF2; 550 to 650 °C in r²SCAN+rVV10; 525 to 650 °C in optB88-vdW. That rate is an upper bound, and the pressure can be several powers of ten off, so any etching, onset or end of growth there is unsure. At 250 to 275 °C in rev-vdW-DF2; 300 to 325 °C in r²SCAN+rVV10; 225 to 275 °C in optB88-vdW the face grows under a layer of RhCl3*, whose volatility is assumed and whose size is rough, so that growth may be false.", "rev-vdW-DF2": {"outcomes": {"50 °C": "no growth of Rh", "75 to 125 °C": "no growth of Rh, with solid RhO2 favoured", "150 °C": "no growth of Rh", "175 °C": "no growth of Rh, with solid RhO2 favoured", "200 to 225 °C": "no growth of Rh", "250 to 650 °C": "unlimited growth"}, "°C": [100, 150, 200, 250, 300, 350, 400], "Rh in a cycle": [0, 0, 0.039, 0.48, 4.3, 31, 230], "Rh from the precursor alone, with no sink for its carbon": [0.021, 0, 0.0092, 0.24, 3.5, 29, 220], "Rh from the precursor alone, if its residues can form solids, and its carbon graphite, with no barrier": [0.021, 0, 0.0092, 0.24, 3.5, 29, 220], "still_changing_in_the_last_cycle": "150 and 225 °C", "earlier_cycles_that_did_grow_where_the_last_doesn't,_if_ten_or_more": {"225 °C": 60}, "C left in broken ligands by its first dose": [0, 0, 0, 0, 0, 0, 0], "at_225_°C_where_the_cycles_give_no_growth": {"left_on_each_nm2": {"N*": 4.1, "RhCl3*": 2.4, "Cl*": 0.92, "O*": 0.072}, "most_limiting_step": "N2O* → N2* + O*, in the dose and purge of N2O. Its barrier on the bare face is 0.21 eV. Made ten times faster both ways, it raises the growth a few cycles later from 0.11 to 0.33, the most of 9 tried that pile up no residue. Over the last 20 of 200 more cycles the mean growth is 0.3 with that haste, and 0.1 without."}}, "r²SCAN+rVV10": {"outcomes": {"50 to 100 °C": "no growth of Rh, with solid Rh2O3 favoured", "125 to 175 °C": "no growth of Rh", "200 to 225 °C": "no growth of Rh, with solid RhO2 favoured", "250 to 275 °C": "no growth of Rh", "300 to 650 °C": "unlimited growth"}, "°C": [100, 150, 200, 250, 300, 350, 400], "Rh in a cycle": [0, 0.0086, 0, 0.033, 0.39, 3.1, 18], "Rh from the precursor alone, with no sink for its carbon": [0.019, 0, 0, 0.009, 0.17, 2.2, 15], "Rh from the precursor alone, if its residues can form solids, and its carbon graphite, with no barrier": [0.019, 0, 0, 0.009, 0.17, 2.2, 15], "still_changing_in_the_last_cycle": "150 °C", "earlier_cycles_that_did_grow_where_the_last_doesn't,_if_ten_or_more": {"275 °C": 18}, "C left in broken ligands by its first dose": [0, 0, 0, 0, 0, 0, 0], "at_275_°C_where_the_cycles_give_no_growth": {"left_on_each_nm2": {"N*": 4.7, "RhCl3*": 2.5, "Cl*": 0.66, "O*": 0.12}, "most_limiting_step": "N2O* → N2* + O*, in the dose and purge of N2O. Its barrier on the bare face is 0.24 eV. Made ten times faster both ways, it raises the growth a few cycles later from 0.11 to 0.41, the most of 8 tried that pile up no residue. Over the last 20 of 200 more cycles the mean growth is 0.35 with that haste, and 0.098 without."}}, "optB88-vdW": {"outcomes": {"50 to 200 °C": "no growth of Rh, with solid RhO2 favoured", "225 °C": "self-limited growth", "250 to 650 °C": "unlimited growth"}, "°C": [100, 150, 200, 250, 300, 350, 400], "Rh in a cycle": [0, 0, 0.0052, 0.71, 4.8, 28, 170], "Rh from the precursor alone, with no sink for its carbon": [0, 0, 0.006, 0.18, 2.6, 22, 160], "Rh from the precursor alone, if its residues can form solids, and its carbon graphite, with no barrier": [0, 0, 0.006, 0.18, 2.6, 22, 160], "still_changing_in_the_last_cycle": "200 and 250 to 275 °C", "C left in broken ligands by its first dose": [0, 0, 0, 0, 0, 0, 0], "at_200_°C_where_the_cycles_give_no_growth": {"left_on_each_nm2": {"O*": 11, "N*": 1.5}, "most_limiting_step": "The face is still slowly filling with O, of which the doses remove less than they bring."}}, "RPBE": {"outcomes": {"50 to 125 °C": "no growth of Rh", "150 to 650 °C": "unlimited growth"}, "°C": [100, 150, 200, 250, 300, 350, 400], "Rh in a cycle": [0, 0.19, 6.5, 89, 540, 1700, 2500], "Rh from the precursor alone, with no sink for its carbon": [0.0086, 0.23, 6.5, 89, 540, 1700, 2500], "Rh from the precursor alone, if its residues can form solids, and its carbon graphite, with no barrier": [0.0086, 0.23, 6.5, 89, 540, 1700, 2500], "still_changing_in_the_last_cycle": "50 °C", "C left in broken ligands by its first dose": [0, 0, 0, 0, 0, 0, 0], "at_125_°C_where_the_cycles_give_no_growth": {"left_on_each_nm2": {"Cl*": 4.4, "RhCl3*": 1.1}, "most_limiting_step": "RhCl3* → RhCl3(g), in the dose and purge of N2O. Its barrier on the bare face is 3.10 eV. Made ten times faster both ways, it raises the growth a few cycles later from 0.041 to 0.078, the most of 3 tried that pile up no residue. Over the last 20 of 200 more cycles the mean growth is 0.073 with that haste, and 0.041 without. The gas's vapour pressure may be what limits it."}}, "rev-vdW-DF2, if every adsorbate crowds every other": {"50 to 225 °C": "no growth of Rh", "250 to 650 °C": "unlimited growth"}, "rev-vdW-DF2, if a metal atom can join or leave the film with one halogen, as at a kink": {"50 °C": "no growth of Rh", "75 to 125 °C": "no growth of Rh, with solid RhO2 favoured", "150 to 200 °C": "no growth of Rh", "225 to 650 °C": "unlimited growth"}}, "one_simulated_cycle": {"about": "Cycle 100 of rev-vdW-DF2's simulation at 250 °C, on each nm². Only the largest amounts are given.", "doses": [{"dose": "[RhCl(CO)2]2", "gases_given_off_less_taken_up": {"CO(g)": 0.79, "RhCl(CO)2(g)": -0.47, "CO2(g)": 0.17, "Cl2(g)": 0.14, "[RhCl(CO)2]2(g)": -0.0054}, "left_after_its_purge": {"N*": 4.4, "RhCl3*": 2.3, "Cl*": 1.4}}, {"dose": "N2O", "gases_given_off_less_taken_up": {"N2O(g)": -0.18, "N2(g)": 0.17, "Cl2(g)": 0.099}, "left_after_its_purge": {"N*": 4.4, "Cl*": 2.0, "RhCl3*": 2.0, "O*": 0.17}}]}, "simulated_window_up_to_400_°C": {"rev-vdW-DF2": "none", "r²SCAN+rVV10": "none", "optB88-vdW": "225 °C", "RPBE": "none", "agreement": "The functionals disagree on whether there is one.", "rev-vdW-DF2, if every adsorbate crowds every other": "none", "rev-vdW-DF2, if a metal atom can join or leave the film with one halogen, as at a kink": "none", "what the precursor's own deposition leaves of each window if its carbon can also become graphite with no barrier": {"optB88-vdW": "225 °C"}}}